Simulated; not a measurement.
{"formula": "SmRu2Si2", "space_group": "I4/mmm", "property": "orbital make-up of the electronic states", "method": {"name": "r²SCAN, with Löwdin's projections of the states", "program": "our DFT code", "known_error": "In our tests on 61 crystals, our DFT code and VASP agreed within 0.05 eV on a centre and 1 point on a share nine times in ten, but another choice of orbitals often changes a share by 10 to 60% of itself, and typically moves a centre by 0.1 eV, or by 0.3 for an early metal's d and 0.7 for a metal's p."}, "notes": ["Our DFT code projects the states on free atoms' orbitals, made orthogonal by Löwdin's method, and our own script averages over energy, so counts and shares are approximate.", "A shell's centre is the mean energy of the middle 80% of its filled states, over all its element's atoms, and its marks are the means around their 10% and 90% points. Its count includes its share of the bonds, so a formally empty shell has one too.", "Energies are from the Fermi level, and states are counted down to −12 eV, or −17 for Sm 5d and Si 3p. A shell may have gaps between its marks, so its centre is a mean and needn't be a level. Weight in a distant band can pull a mark far out, and the centre too.", "Densities of states are of both spins, and are converged to about 5%, except beside narrow peaks and in dips. Those at the Fermi level are averaged over about 0.1 eV, so beside a steep edge they take in its tail.", "The rest of the states lies in shells that aren't named, such as most elements' outer s, or in no orbital, as between the atoms. Most metals' empty p shells aren't projected on, so their neighbours' counts and shares take in part of that weight.", "The d shell of Sm is wide enough to take in part of the neighbours' states, so its weight in the filled states and at the Fermi level can be too high.", "The remaining notes are on the crystal's structure and ground state.", "Sm is calculated as trivalent, with its 4f electrons held in the core, so their moment and levels are left out. Its PAW file is pslibrary's, regenerated with an added f projector that was set by agreement with VASP."], "values": {"filled_shells": {"Sm 5d": {"electrons_per_atom": 2.0, "centre_eV": -2.73, "lower_mark_eV": -7.3, "upper_mark_eV": -0.4}, "Ru 4d": {"electrons_per_atom": 7.5, "centre_eV": -2.46, "lower_mark_eV": -5.0, "upper_mark_eV": -0.8}, "Si 3p": {"electrons_per_atom": 2.7, "centre_eV": -3.45, "lower_mark_eV": -5.7, "upper_mark_eV": -1.1}}, "states_at_the_fermi_level_per_eV_per_atom": 0.42, "mean_states_per_eV_per_atom_in_ranges_from_the_fermi_level": {"−1.5 to 0 eV": 0.79, "−0.3 to 0 eV": 0.51, "0 to 0.3 eV": 0.4, "0 to 1.5 eV": 0.34}, "shares_at_the_fermi_level_percent": {"Ru 4d": 45, "Sm 5d": 26, "Si 3p": 18, "the rest": 11}, "states_at_the_fermi_level_per_eV_per_atom_of_its_element": {"Sm 5d": 0.55, "Ru 4d": 0.47, "Si 3p": 0.18}}, "structure": {"cell": {"a": 4.184, "c": 9.678}, "sites": [["Sm", "2a", 0, 0, 0], ["Ru", "4d", 0, 0.5, 0.25], ["Si", "4e", 0, 0, 0.3649]], "relaxed_in": "r²SCAN", "starting_structure": "a calculated one from the Materials Project"}, "ground_state": {"method": "r²SCAN", "program": "our DFT code", "energy_above_hull_meV_per_atom": 0, "magnetic_order_without_4f_moments": "none"}, "notes_on_the_results": {"notes": ["Within 1.5 eV of the Fermi level the density of states, per eV and atom and averaged over about 0.1 eV, is highest (1.19) at the lower end of that range. Within 1.5 eV of the Fermi level it is lowest (0.28) at +0.80 eV."]}, "run_times": {"this_property": ["Our DFT code, r²SCAN single point with density of states (5 atoms, 9×9×9 k-mesh, 17×17×17 k-mesh for the density of states): 23 s on 4 vCPUs (AMD EPYC)."]}}